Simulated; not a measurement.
{"formula": "La2Y2Au3", "space_group": "I2_13", "property": "Bader charges", "method": {"name": "r²SCAN, with Bader's analysis of the density", "program": "our DFT code", "known_error": "In our tests on over 100 crystals, our DFT code's and VASP's mean charges of an element differed by 0.01 e in the median, and by about 0.3 e at most, in perchlorates, where our DFT code's match a calculation with all the electrons."}, "notes": ["A Bader charge is not an oxidation state: in a salt it's usually smaller, and in an alloy it also counts how the atoms share the space.", "Our own script averages the atoms' charges, and gives any maximum of the density on a bond between two like atoms of a non-metal or metalloid to those atoms.", "Electrons between the atoms, as in an electride, count as an atom's unless the density has a maximum there.", "The values leave out spin–orbit coupling."], "values": {"mean_charges_e": {"La": 1.34, "Y": 1.69, "Au": -2.02}, "mean_basin_volumes_Å3": {"La": 23.8, "Y": 17.2, "Au": 35.9}}, "structure": {"cell": {"a": 9.116}, "sites": [["La", "8a", 0.0714, 0.0714, 0.0714], ["Y", "8a", 0.3176, 0.3176, 0.3176], ["Au", "12b", 0.3929, 0, 0.25]], "relaxed_in": "r²SCAN", "starting_structure": "a calculated one from the Alexandria database"}, "ground_state": {"method": "r²SCAN", "program": "our DFT code", "energy_above_hull_meV_per_atom": 87, "magnetic_order": "none"}, "run_times": {"this_property": ["Our DFT code, r²SCAN single point with Bader charges (14 atoms, 256 k-points): 51 s on 4 vCPUs (Intel Xeon)."]}}